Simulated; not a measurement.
{"formula": "Y2Pd3AuGa4", "space_group": "P-4m2", "property": "electric field gradients and quadrupole couplings", "method": {"name": "r²SCAN", "program": "dft", "known_error": "In our tests on 74 crystals, 83 quadrupole couplings of various elements lay typically 10% from the measured ones, and within 25% four times in five, though small ones can be far off."}, "notes": ["Spin–orbit coupling is left out, which can move the gradients at and beside Au. In our tests it moved some heavy elements' by next to nothing, and Bi's in Bi₂Se₃ by over half."], "caution": "Some of these results are doubtful; see the notes after them.", "values": {"sites": null}, "structure": {"cell": {"a": 4.22, "c": 10.461}, "sites": [["Y", "2g", 0, 0.5, 0.2573], ["Pd", "1a", 0, 0, 0], ["Pd", "2g", 0, 0.5, 0.6319], ["Au", "1b", 0.5, 0.5, 0], ["Ga", "1c", 0.5, 0.5, 0.5], ["Ga", "1d", 0, 0, 0.5], ["Ga", "2g", 0, 0.5, 0.8632]], "relaxed_in": "r²SCAN", "starting_structure": "a calculated one from the Alexandria database"}, "ground_state": {"method": "r²SCAN", "program": "dft", "energy_above_hull_meV_per_atom": 49, "magnetic_order": "none"}, "notes_on_the_results": {"notes": ["The gradients are for atoms at rest. Vzz is the tensor's principal value of largest size, in 10²¹ V/m², and η its asymmetry. C_Q is the size of eQVzz/h, for ¹⁹⁷Au, which has spin 3/2 and Q = +547 mb (Stone, IAEA, INDC(NDS)-0833, 2021). A site's number counts its element's sites in the structure's order. None is given as a value, since a gradient at Au didn't settle.", "The gradient at Au didn't settle, since its Vzz of about +1.08 changes by 0.42 on a coarser mesh of k-points.", "Vzz at other sites: Y +3.47, Pd1 +1.21, Pd2 +0.35 (with η = 0.96, so of unsure sign), Ga1 −3.23, Ga2 −3.22, Ga3 −2.72. Vzz at Pd2 is unsure, since it changes much with the k-points.", "At another element's site that isn't called unsure, a coarser mesh of k-points may change the gradient by up to a quarter, or by 0.04 × 10²¹ V/m² where it is small."]}, "run_times": {"this_property": ["r²SCAN single point with electric field gradients (10 atoms, 2,250 k-points, 800 eV cutoff): 2.2 min on 16 vCPUs (Intel Xeon).", "r²SCAN single point with electric field gradients (10 atoms, 968 k-points, 800 eV cutoff): 2.0 min on 4 vCPUs (AMD EPYC).", "Together these used 44 vCPU-minutes."]}}